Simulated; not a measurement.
{"material": "amorphous Al₂Zn₂O₅ on GaN", "family": "amorphous insulators on GaN and silicon carbide", "design": {"channel": "GaN", "host": "Zn", "guest": "Al", "share": 0.5, "nitrogen": 0}, "what": "one cell of amorphous Al₂Zn₂O₅", "formula": "Al30Zn30O75", "method": "Quenched from the melt with the learned potential PET-MAD, which also gave the vibrations, and relaxed with its cell in r²SCAN (our DFT code). The gap with vibrations is from one snapshot, so its difference from the gap at rest is noisy. A gap is at Γ. It passes over one filled level for every 20 anions, and up to as many empty ones that are spread over fewer than ten atoms. The optical permittivity is from r²SCAN in VASP.", "check_against_measurements": {"summary": "Barriers for holes were compared with 18 photoemission values from three groups, mostly of simple oxides on GaN. A change of insulator within one group's values was 0.63 eV off, against 1.03 eV for predicting no change, but among the metal oxides alone it was hardly better than predicting no change. Barriers for electrons failed the same check (1.6 eV off, no better than no change), and oxynitrides, the interface's own dipole and the other properties are unchecked.", "properties": {"barrier for holes": {"bar": "missed, with an error in a change of 0.63 eV, where 0.5 was allowed and predicting no change gives 1.03", "least_change_taken_as_resolved": "0.65 eV"}}, "failed": {"barrier for electrons": "an error in a change of 1.63 eV, against a bar of 0.50 and 1.60 for predicting no change"}}, "known_limit": "Against 12 measured cases on GaN and SiC, ten of this method's conduction edges were within about 0.8 eV, as often high as low. MgO's was about 3 eV too low, and that of an oxide of Al and Ti 1.5 eV too high. So a change in the barrier for electrons between insulators was no better than predicting none.", "caveats": ["By our own rule, a cell is partly crystallised if its cations' strongest Bragg peak is over half a perfect crystal's. Glassy ones have 0.15 to 0.4 of it, and some lie between.", "The hybrid's gaps of these glasses can miss those of real films by about 2 eV either way. Silica's is 9.9 eV against a measured 8.9 (Afanas'ev and Stesmans, 2000), and MgO's barriers on GaN are 2.3 eV for holes and 0.1 for electrons, against a measured 1.2 and 2.8 (Supardan and colleagues, 2019)."], "quench_ps": 15.0, "partly_crystallised": false, "density_g_cm3": 3.761, "optical_permittivity_zz": 2.955, "gap_ev": {"r2scan": 2.817, "hse06": 4.058, "dielectric_dependent_pbe0": 5.683, "dielectric_dependent_pbe0_with_vibrations": 5.47}, "cations": {"Al": {"anions_around": 4.133, "median_bond_angstrom": 1.765}, "Zn": {"anions_around": 3.867, "median_bond_angstrom": 1.98}}, "largest_force_left_ev_angstrom": 0.031, "structure_from_learned_potential": {"lattice_angstrom": [[12.103, 0.0, 0.0], [0.0, 12.103, 0.0], [0.0, 0.0, 12.103]], "sites_fractional": [["Al", 0.5804, 0.814, 0.1925], ["O", 0.6898, 0.523, 0.0788], ["O", 0.2831, 0.7586, 0.0251], ["Al", 0.7399, 0.7523, 0.3311], ["O", 0.5346, 0.1236, 0.3934], ["O", 0.5236, 0.9417, 0.2383], ["O", 0.2468, 0.4305, 0.2985], ["O", 0.3841, 0.942, 0.4235], ["Al", 0.9382, 0.6002, 0.3552], ["Al", 0.7576, 0.9597, 0.5001], ["O", 0.4697, 0.7377, 0.4726], ["O", 0.9371, 0.8583, 0.21], ["O", 0.4376, 0.6213, 0.7575], ["O", 0.0086, 0.709, 0.4186], ["Al", 0.992, 0.9295, 0.9399], ["O", 0.937, 0.8531, 0.8287], ["O", 0.6609, 0.2235, 0.6789], ["Al", 0.1135, 0.976, 0.521], ["Zn", 0.5448, 0.1954, 0.5481], ["O", 0.1892, 0.8503, 0.4998], ["O", 0.9602, 0.4235, 0.0539], ["O", 0.9233, 0.3109, 0.5845], ["Al", 0.053, 0.3166, 0.0165], ["Al", 0.435, 0.6513, 0.3536], ["Zn", 0.2915, 0.4416, 0.4519], ["Al", 0.4313, 0.7632, 0.7259], ["Al", 0.2742, 0.4334, 0.0194], ["Al", 0.0777, 0.5881, 0.7507], ["O", 0.0739, 0.0365, 0.8853], ["Zn", 0.5559, 0.8353, 0.9542], ["Al", 0.3372, 0.8124, 0.4774], ["O", 0.1868, 0.9204, 0.2634], ["Al", 0.1862, 0.8119, 0.6586], ["O", 0.8796, 0.5388, 0.4777], ["Zn", 0.8156, 0.7657, 0.8657], ["O", 0.3803, 0.5147, 0.959], ["Zn", 0.7476, 0.0191, 0.9506], ["O", 0.2072, 0.8252, 0.8072], ["O", 0.575, 0.7742, 0.6713], ["Al", 0.0307, 0.1542, 0.8109], ["Zn", 0.4468, 0.2381, 0.0209], ["O", 0.7126, 0.5267, 0.6384], ["Zn", 0.6827, 0.4902, 0.9272], ["Al", 0.4478, 0.9971, 0.8576], ["Zn", 0.6605, 0.9117, 0.7344], ["Zn", 0.8232, 0.5862, 0.1272], ["Zn", 0.156, 0.552, 0.2379], ["O", 0.3895, 0.1812, 0.593], ["O", 0.1153, 0.7086, 0.2063], ["O", 0.8808, 0.9629, 0.0238], ["O", 0.3028, 0.7176, 0.3628], ["Zn", 0.5849, 0.5897, 0.1676], ["Al", 0.5931, 0.7797, 0.5263], ["O", 0.3301, 0.07, 0.819], ["O", 0.7965, 0.4185, 0.8316], ["O", 0.5635, 0.0347, 0.7732], ["O", 0.7726, 0.1038, 0.4884], ["Zn", 0.2008, 0.9869, 0.802], ["O", 0.9222, 0.1115, 0.7255], ["O", 0.7845, 0.9185, 0.6359], ["O", 0.1748, 0.3584, 0.9397], ["Al", 0.6144, 0.1672, 0.8069], ["Zn", 0.3764, 0.2107, 0.75], ["O", 0.4299, 0.5854, 0.208], ["O", 0.1374, 0.2307, 0.7432], ["O", 0.1165, 0.4525, 0.7226], ["O", 0.9321, 0.6674, 0.0539], ["Zn", 0.3859, 0.6472, 0.0586], ["O", 0.6133, 0.9183, 0.4771], ["Zn", 0.9688, 0.3657, 0.2124], ["Al", 0.8113, 0.9488, 0.1547], ["Zn", 0.8333, 0.2773, 0.8826], ["O", 0.8576, 0.0379, 0.2625], ["Zn", 0.8907, 0.3782, 0.4496], ["Zn", 0.0458, 0.5552, 0.0164], ["O", 0.8703, 0.3036, 0.3178], ["O", 0.8218, 0.6422, 0.2805], ["Al", 0.424, 0.4894, 0.8222], ["O", 0.9808, 0.2405, 0.9171], ["O", 0.2127, 0.3263, 0.5205], ["O", 0.1219, 0.6822, 0.6495], ["O", 0.7273, 0.165, 0.8955], ["O", 0.0998, 0.9427, 0.6629], ["O", 0.5396, 0.3553, 0.5473], ["O", 0.1903, 0.5259, 0.086], ["O", 0.6637, 0.4868, 0.401], ["Zn", 0.9845, 0.6656, 0.5656], ["O", 0.5293, 0.7433, 0.0768], ["Al", 0.55, 0.0353, 0.1218], ["Al", 0.7356, 0.5612, 0.4956], ["Al", 0.4634, 0.2056, 0.2966], ["Zn", 0.6039, 0.6191, 0.738], ["O", 0.8091, 0.8673, 0.3984], ["Al", 0.5395, 0.4251, 0.4238], ["O", 0.1123, 0.6287, 0.8853], ["O", 0.1934, 0.088, 0.4842], ["O", 0.5823, 0.7078, 0.2933], ["Al", 0.008, 0.767, 0.1275], ["Zn", 0.2643, 0.0232, 0.3471], ["O", 0.3374, 0.3771, 0.7792], ["Al", 0.8144, 0.5347, 0.7482], ["O", 0.6904, 0.0236, 0.1039], ["O", 0.7234, 0.8303, 0.1989], ["O", 0.4892, 0.9921, 0.9984], ["Al", 0.194, 0.356, 0.7948], ["O", 0.3337, 0.8036, 0.6294], ["O", 0.7049, 0.702, 0.4767], ["O", 0.4953, 0.2227, 0.8738], ["Al", 0.9265, 0.9301, 0.3357], ["Zn", 0.3926, 0.4326, 0.2268], ["O", 0.9361, 0.5969, 0.7093], ["O", 0.4449, 0.8517, 0.8374], ["Al", 0.2822, 0.1992, 0.498], ["O", 0.4989, 0.3432, 0.3089], ["O", 0.7385, 0.6318, 0.8337], ["Zn", 0.9307, 0.9513, 0.7007], ["O", 0.3454, 0.334, 0.1006], ["O", 0.9927, 0.9762, 0.4504], ["Zn", 0.1435, 0.7782, 0.3547], ["Zn", 0.8265, 0.1609, 0.3494], ["Zn", 0.2328, 0.8305, 0.1513], ["Al", 0.1745, 0.7552, 0.9274], ["Zn", 0.6239, 0.3831, 0.6785], ["O", 0.4265, 0.5205, 0.4255], ["Zn", 0.2181, 0.2831, 0.2361], ["O", 0.0915, 0.2704, 0.1487], ["Al", 0.5157, 0.9798, 0.3854], ["O", 0.0131, 0.4991, 0.2901], ["O", 0.696, 0.8736, 0.8888], ["O", 0.5678, 0.4588, 0.8133], ["O", 0.4882, 0.1607, 0.1595], ["O", 0.3196, 0.1926, 0.3407], ["Zn", 0.0764, 0.325, 0.6107], ["O", 0.0784, 0.8344, 0.0129], ["Zn", 0.8268, 0.1843, 0.6189]]}, "structure_after_r2scan": {"lattice_angstrom": [[12.231, -0.177, 0.018], [-0.177, 12.169, -0.307], [0.018, -0.307, 11.788]], "sites_fractional": [["Al", 0.596, 0.8081, 0.1807], ["O", 0.6944, 0.514, 0.09], ["O", 0.2847, 0.7527, 0.0267], ["Al", 0.7603, 0.7622, 0.3126], ["O", 0.5257, 0.1135, 0.39], ["O", 0.5311, 0.9339, 0.2271], ["O", 0.2589, 0.4197, 0.3106], ["O", 0.3795, 0.9229, 0.4073], ["Al", 0.9393, 0.6023, 0.3524], ["Al", 0.7449, 0.9643, 0.4964], ["O", 0.4605, 0.7303, 0.4483], ["O", 0.9435, 0.8752, 0.2107], ["O", 0.4357, 0.6143, 0.749], ["O", 0.9948, 0.7166, 0.4286], ["Al", 0.9944, 0.9352, 0.9344], ["O", 0.9334, 0.8539, 0.8236], ["O", 0.6635, 0.2157, 0.68], ["Al", 0.1163, 0.9718, 0.5263], ["Zn", 0.558, 0.1925, 0.5432], ["O", 0.1846, 0.8442, 0.4962], ["O", 0.9716, 0.4591, 0.0705], ["O", 0.9191, 0.3058, 0.591], ["Al", 0.0463, 0.3416, 0.0207], ["Al", 0.4079, 0.6191, 0.3639], ["Zn", 0.2886, 0.4258, 0.4709], ["Al", 0.4299, 0.7513, 0.7103], ["Al", 0.2825, 0.4357, 0.0252], ["Al", 0.0748, 0.5854, 0.7578], ["O", 0.0731, 0.0483, 0.8893], ["Zn", 0.551, 0.8319, 0.9451], ["Al", 0.3255, 0.7993, 0.4657], ["O", 0.1789, 0.9087, 0.2684], ["Al", 0.1838, 0.8075, 0.658], ["O", 0.8701, 0.5406, 0.4699], ["Zn", 0.8194, 0.7645, 0.8989], ["O", 0.3854, 0.5151, 0.9615], ["Zn", 0.7484, 0.0183, 0.944], ["O", 0.2102, 0.8327, 0.8079], ["O", 0.5689, 0.7638, 0.6505], ["Al", 0.0254, 0.1618, 0.8192], ["Zn", 0.4476, 0.2285, 0.0197], ["O", 0.7119, 0.5345, 0.6324], ["Zn", 0.667, 0.4993, 0.9346], ["Al", 0.4464, 0.99, 0.8468], ["Zn", 0.6572, 0.8983, 0.7298], ["Zn", 0.8419, 0.5718, 0.0996], ["Zn", 0.1797, 0.5568, 0.2734], ["O", 0.4, 0.1968, 0.5876], ["O", 0.0858, 0.6997, 0.1824], ["O", 0.8837, 0.9724, 0.0188], ["O", 0.276, 0.6789, 0.3645], ["Zn", 0.6223, 0.5659, 0.2265], ["Al", 0.5904, 0.7703, 0.4988], ["O", 0.3342, 0.0678, 0.8126], ["O", 0.7802, 0.4154, 0.819], ["O", 0.5628, 0.0266, 0.7642], ["O", 0.7592, 0.1076, 0.484], ["Zn", 0.197, 0.9952, 0.8016], ["O", 0.9204, 0.1132, 0.7288], ["O", 0.778, 0.9306, 0.6325], ["O", 0.1698, 0.3783, 0.9457], ["Al", 0.6146, 0.1586, 0.8057], ["Zn", 0.3816, 0.2113, 0.7508], ["O", 0.4505, 0.5732, 0.2248], ["O", 0.133, 0.2328, 0.7498], ["O", 0.1181, 0.4525, 0.7231], ["O", 0.9005, 0.6981, 0.0258], ["Zn", 0.3953, 0.6474, 0.0684], ["O", 0.6061, 0.9132, 0.4684], ["Zn", 0.9782, 0.3736, 0.2338], ["Al", 0.8127, 0.9643, 0.1495], ["Zn", 0.8251, 0.2813, 0.8738], ["O", 0.8629, 0.0565, 0.2608], ["Zn", 0.8886, 0.3839, 0.466], ["Zn", 0.0853, 0.5788, 0.052], ["O", 0.8602, 0.3184, 0.3214], ["O", 0.8364, 0.6445, 0.2638], ["Al", 0.4243, 0.4886, 0.8196], ["O", 0.9721, 0.2599, 0.9204], ["O", 0.2055, 0.3117, 0.5271], ["O", 0.1168, 0.6782, 0.6547], ["O", 0.7271, 0.1624, 0.8951], ["O", 0.0985, 0.9368, 0.667], ["O", 0.5814, 0.3506, 0.5396], ["O", 0.2247, 0.5336, 0.1159], ["O", 0.6435, 0.5088, 0.3847], ["Zn", 0.977, 0.6634, 0.5753], ["O", 0.529, 0.7407, 0.0671], ["Al", 0.5531, 0.0323, 0.1173], ["Al", 0.7311, 0.5707, 0.4889], ["Al", 0.4569, 0.1965, 0.2978], ["Zn", 0.6028, 0.621, 0.7333], ["O", 0.8103, 0.8833, 0.3907], ["Al", 0.5383, 0.4217, 0.4293], ["O", 0.1163, 0.6313, 0.8961], ["O", 0.209, 0.0749, 0.4977], ["O", 0.6171, 0.7213, 0.2906], ["Al", 0.99, 0.7793, 0.1128], ["Zn", 0.2654, 0.0151, 0.349], ["O", 0.3351, 0.3737, 0.7805], ["Al", 0.8066, 0.539, 0.7512], ["O", 0.6932, 0.0355, 0.1032], ["O", 0.7373, 0.8391, 0.1781], ["O", 0.4921, 0.9899, 0.9891], ["Al", 0.1928, 0.3606, 0.797], ["O", 0.3273, 0.7861, 0.6184], ["O", 0.7178, 0.7107, 0.4742], ["O", 0.5003, 0.2228, 0.8709], ["Al", 0.9264, 0.954, 0.3353], ["Zn", 0.399, 0.422, 0.2246], ["O", 0.9347, 0.5889, 0.7163], ["O", 0.4436, 0.8452, 0.8244], ["Al", 0.285, 0.1949, 0.501], ["O", 0.4943, 0.3345, 0.3143], ["O", 0.7305, 0.632, 0.8406], ["Zn", 0.9222, 0.9513, 0.7014], ["O", 0.3431, 0.3265, 0.0953], ["O", 0.0011, 0.9892, 0.4519], ["Zn", 0.1131, 0.7842, 0.3491], ["Zn", 0.8152, 0.1758, 0.3506], ["Zn", 0.2232, 0.8221, 0.15], ["Al", 0.1786, 0.7626, 0.9267], ["Zn", 0.6413, 0.3776, 0.6899], ["O", 0.4221, 0.5067, 0.4547], ["Zn", 0.2171, 0.2815, 0.2324], ["O", 0.0857, 0.2859, 0.1492], ["Al", 0.5108, 0.9692, 0.3757], ["O", 0.0343, 0.5045, 0.3154], ["O", 0.6956, 0.8694, 0.8863], ["O", 0.5645, 0.4608, 0.812], ["O", 0.4831, 0.153, 0.1565], ["O", 0.3133, 0.1828, 0.3378], ["Zn", 0.0703, 0.3163, 0.6158], ["O", 0.0799, 0.8447, 0.0092], ["Zn", 0.8221, 0.1781, 0.6243]]}, "run_times": ["r²SCAN and HSE06 on the channel's crystal in our DFT code (4 atoms): 11 s on 16 vCPUs (Intel Xeon).", "melt, quench and vibrations of the glass with PET-MAD, 6 runs (135 atoms): 1,698 to 4,208 s each on 4 vCPUs (AMD EPYC, Intel Xeon).", "r²SCAN relaxation of the glass in our DFT code, 6 runs (135 atoms): 118 to 865 s each on 16 vCPUs (AMD EPYC, Intel Xeon).", "levels of the glass in our DFT code, once with HSE06 and twice with dielectric-dependent PBE0, 6 runs (135 atoms): 339 to 530 s each on 16 vCPUs (AMD EPYC).", "melt and quench of the insulator on the channel with PET-MAD, 10 runs (312 atoms): 685 to 1,460 s each on 16 vCPUs (AMD EPYC, Intel Xeon).", "r²SCAN relaxation of the stack in our DFT code, 10 runs (402 atoms): 312 to 568 s each on 16 vCPUs (AMD EPYC, Intel Xeon)."]}